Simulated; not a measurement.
{"material": "perovskite SrTiO₃ with 4 Ba for Sr in 8 formula units, with its cations in a quasi-random order, as a (001) film clamped to the lattice of SrVO₃", "wanted": "its permittivity, soft modes and gap, as a capacitor's dielectric", "series": ["perovskite SrTiO₃ with 4 Ba for Sr in 8 formula units, with its cations in a quasi-random order, as a (001) film clamped to the lattice of an electrode: the electrode changes", "perovskite SrTiO₃ with n times 1 Ba for Sr, with its cations in a quasi-random order, as a (001) film clamped to the lattice of SrVO₃: the share changes", "perovskite SrTiO₃ with 4 M for Sr in 8 formula units, with its cations in a quasi-random order, as a (001) film clamped to the lattice of SrVO₃: M changes"], "method": "Plane-wave PAW DFT in VASP 6.6.1 (a patched build, r10), at 0 K and without spin, in a neutral periodic cell, Sr₄Ba₄Ti₈O₂₄. It has a cutoff of 600 eV, mostly the GW potentials, a correction for Pulay stress, and 8 k-points, moved a quarter of a step off Γ. Its cations' order is the one in that cell whose pair correlations are nearest to a random alloy's. The learned potential PET-MAD searched for distortions from 33 shaken starts, and PBEsol relaxed its lowest minimum. As the cell repeats, its added Ba atoms form an endless network of sites under 4 Å apart. Each functional relaxed the atoms and the lattice itself, and went on downhill wherever a vibration at Γ was unstable, alone or with a strain, whose stiffness was taken from the learned potential. So only distortions with this cell's period were tried. The film is a bulk cell with no surfaces, which can stretch and shear out of its plane. Its strain is counted from the stress-free cell's lattice in the same functional, made cubic at its own volume, and is positive in tension. The electrode gives only its lattice, which is relaxed in that functional without spin. The misfit is between the two crystals' lattices, each averaged to its ideal phase's symmetry. Force constants are by central differences: along all 117 directions in PBEsol, and along the soft and polar ones (16 in r²SCAN+rVV10 and 16 in the LDA) in the others, with PBEsol's between the rest. Optical permittivities and Born charges are by perturbation theory, which VASP doesn't have for meta-GGAs. So each permittivity that is labelled r²SCAN+rVV10 has that functional's structure and forces, but PBEsol's optical part and Born charges on that structure. For fields of 1 MV/cm, the atoms are relaxed at fixed strain under the field's forces on their zero-field Born charges, with the symmetry that the field leaves. Gaps are on a finer mesh through Γ. A hybrid's is for the r²SCAN+rVV10 structure, as PBEsol's gap there plus the hybrid's change from it on a coarse mesh. The dielectric-dependent hybrid is PBE0 with its share of exact exchange set to 1 over PBEsol's mean optical permittivity there.", "definitions": "Permittivities are relative and at fixed strain, for one domain with classical ions at 0 K, and have no part from moving walls, hopping defects or carriers. a, b and c are the conventional axes of the ideal perovskite structure, as this cell deforms them. Where it shears them, values along a, b and c are along the three perpendicular directions that lie nearest to them. A mean is a third of the trace. A numerical range is for every force constant being 0.1 eV/Å² stiffer or softer, and a permittivity is given as over a value where a direction that carries a dipole is too flat to resolve. The permittivity between two fields is the change in electric displacement over the change in field, each applied to the relaxed cell. An axis's soft mode is the lowest transverse vibration that gives at least a tenth of the ions' permittivity along it, or else the one that gives most. Where several give about a tenth, a slight change in the forces can change which that is. Even with no strain, a film's plane can split equal vibrations, and so their share. A negative frequency is an imaginary one. A polar distortion is one that allows a polarisation which the ions on their ideal sites wouldn't, and may be only a dopant's off-centring. Shifts are from the nearest ideal sites, less the anions' mean shift. Their polarisation has no part from the electrons, and includes that of the atoms that move around a dopant or vacancy, which isn't ferroelectricity. Space groups hold within 0.012 Å, and coordinations are Hoppe's effective ones. A cell's framework is the bonds of the cations on Ti's sites, up to 1.3 times each one's mean length. The cell counts as its phase while it keeps most of the ideal framework's bonds, gains few others, and keeps roughly its shape, so it may be tilted, distorted, or rebuilt around a dopant.", "known_errors": ["Against measurements, where the first method is judged by marks that were set beforehand. In these checks alone, a cell with any polar distortion counts as having a 1/ε of 0, since none of the measured crystals is ferroelectric.", "1/ε of titanates and KTaO₃ at room temperature, in r²SCAN+rVV10, PBEsol and the LDA: 5 values are off by a mean 46%, 61% and 32%, or with signs −43%, −61% and −12% (mark 20%). That misses. Scored again afterwards, with each polar cell's own permittivity: 5 values are off by a mean 36%, 42% and 32%, or with signs −33%, −41% and −12%.", "1/ε of rutile, titanates and BaZrO₃ under 50 K, in r²SCAN+rVV10, PBEsol and the LDA: 6 values are off by a mean 32%, 49% and 31%, or with signs −27%, −49% and −2.7% (mark 20%). That misses.", "1/ε between undoped oxides or their axes, in r²SCAN+rVV10, PBEsol and the LDA: 20 changes are off by 23%, 24% and 26% of their mean size (mark 50%); the sign is right in 20, 20 and 20 of 20 (mark 80%). That passes. Scored again afterwards, with each polar cell's own permittivity: 20 changes are off by 24%, 26% and 26% of their mean size; the sign is right in 20, 19 and 20 of 20.", "1/ε with doping or alloying, in rutile, perovskites and MgO, where Al in rutile has only a sign, in r²SCAN+rVV10, PBEsol and the LDA: 7 changes are off by 132%, 122% and 136% of their mean size (mark 50%); the sign is right in 8, 5 and 7 of 10 (mark 80%). That misses. Scored again afterwards, with each polar cell's own permittivity: 7 changes are off by 62%, 72% and 63% of their mean size; the sign is right in 8, 6 and 7 of 10.", "Whether a crystal, alloy or strained film is ferroelectric when cold, in r²SCAN+rVV10, PBEsol and the LDA: it's right in 17, 15 and 17 of 19 (mark 80%). That passes.", "Anatase's soft mode under strain, with no measurement on strained rutile, in r²SCAN+rVV10, PBEsol and the LDA: 3 changes are off by 113%, 121% and 62% of their mean size (mark 50%); the sign is right in 3, 3 and 3 of 3 (mark 100%). That misses.", "SrTiO₃'s permittivity between ±1 MV/cm at room temperature, from a fit that is probably extrapolated, and which of two directions in rutile a field lowers more, in r²SCAN+rVV10, PBEsol and the LDA: 1 value is off by 39%, 54% and 17%, or with signs 39%, 54% and 17% (mark 30%); the sign is right in 1, 1 and 1 of 1 (mark 100%). That misses.", "Undoped oxides' soft modes at room temperature, in r²SCAN+rVV10, PBEsol and the LDA: 11 values are off by a mean 17%, 27% and 15%, or with signs −14%, −27% and −9% (mark 15%). That misses.", "Lattice constants from rutile to RuO₂, IrO₂ and SnO₂, in r²SCAN+rVV10, PBEsol and the LDA: 6 changes are off by 10%, 17% and 16% of their mean size (mark 20%); the sign is right in 6, 6 and 6 of 6 (mark 100%). That passes.", "Undoped oxides' lattice constants at room temperature, in r²SCAN+rVV10, PBEsol and the LDA: 12 values are off by a mean 0.2%, 0.3% and 1.2%, or with signs −0.2%, −0.3% and −1.2% (mark 0.5%). That passes.", "Undoped oxides' optical permittivity, which for the first method is PBEsol's on its structure, in r²SCAN+rVV10, PBEsol and the LDA: 7 values are off by a mean 15%, 16% and 15%, or with signs 15%, 16% and 15% (mark 10%). That misses.", "Undoped oxides' gaps, mostly optical ones, in HSE06, the dielectric-dependent hybrid, r²SCAN+rVV10, PBEsol and the LDA: 18 values are off by a mean 8%, 6%, 29%, 42% and 40%, or with signs −2.6%, 3.0%, −29%, −42% and −40% (mark 10%); 11 changes are off by 38%, 20%, 38%, 48% and 43% of their mean size (mark 50%); the sign is right in 10, 11, 10, 9 and 10 of 11 (mark 80%). That passes.", "Undoped SrTiO₃ is slightly ferroelectric here in r²SCAN+rVV10 and PBEsol, but not in the LDA, so a change that undoes this can raise its permittivity. The real crystal isn't polar even when cold, because of its ions' quantum motion, which is left out here.", "A ferroelectric cell's permittivity is that of one frozen domain. So a dopant or strain that makes it more polar can lower it here, and yet raise it at room temperature, by bringing the Curie point nearer. No such permittivity has a check against measurements.", "A finer k-mesh moved a soft mode's force constant by up to 0.1 eV/Å² in rutile, anatase and SrTiO₃, which is about 3% of a permittivity of 100, and 30% of one of 1,000. Equivalent axes can differ by as much. Four cases were repeated whole on finer meshes, which moved their gaps by under 1%.", "In the first 63 repeats in Quantum ESPRESSO, with other potentials, PBEsol's 1/ε differed by a median 3%. Soft crystals differed more: KTaO₃'s permittivity was about 330 here and 2,500 there, and BaO's 109 and 75.", "A doped cell is one arrangement, and not an average over them. So the arrangement, and the cell's shape, can decide the sign of a change, and of a trend with the share.", "The learned potential slightly favours polar forms. Of the first 135 cells that were searched again from another seed, two ended lower, by 1 and 4 meV per formula unit. "], "doubts": ["Some of these results are doubtful; see the notes after them."], "static_permittivity_normal_to_the_film": {"r²SCAN+rVV10": 20.8, "PBEsol": 20.9, "LDA": 25.1}, "static_permittivity_along_a_b_c": {"r²SCAN+rVV10": [52.9, 52.9, 20.8], "PBEsol": [54.0, 54.0, 20.9], "LDA": [51.9, 51.9, 25.1]}, "mean_static_permittivity": {"r²SCAN+rVV10": 42.2, "PBEsol": 43.0, "LDA": 43.0}, "optical_permittivity_along_a_b_c": {"PBEsol on the r²SCAN+rVV10 structure": [6.03, 6.03, 5.09], "PBEsol": [5.98, 5.98, 5.06], "LDA": [6.16, 6.16, 5.26]}, "normal to the film": {"static_permittivity's_numerical_range": {"r²SCAN+rVV10": [20.5, 21.2], "PBEsol": [20.6, 21.3], "LDA": [24.3, 26.4]}, "permittivity_between_fields_of_±1_MV_per_cm": {"r²SCAN+rVV10": 20.8, "PBEsol": 21.0, "LDA": 25.2}, "polarisation_gained_in_each_field_uC_per_cm2": {"r²SCAN+rVV10": [1.72, 1.79], "PBEsol": [1.73, 1.82], "LDA": [2.05, 2.23]}, "energy_stored_in_each_field_J_per_cm3": {"r²SCAN+rVV10": [0.85, 0.9], "PBEsol": [0.86, 0.93], "LDA": [1.02, 1.13]}}, "soft_mode_along_a_b_c_per_cm": {"r²SCAN+rVV10": [182, 182, 171], "PBEsol": [174, 174, 162], "LDA": [182, 182, 68]}, "its_share_of_the_ions'_permittivity": {"r²SCAN+rVV10": [0.12, 0.12, 0.46], "PBEsol": [0.11, 0.11, 0.47], "LDA": [0.14, 0.14, 0.13]}, "the_cell's_lowest_and_highest_optical_vibration_per_cm": {"PBEsol": [80, 835]}, "gap_eV": {"r²SCAN+rVV10": 2.36, "PBEsol": 1.95, "LDA": 1.93, "HSE06": 3.51, "dielectric-dependent hybrid": 3.55}, "dielectric-dependent_hybrid's_share_of_exact_exchange": 0.175, "space_group": {"r²SCAN+rVV10": "P4_2mc, with a polar distortion", "PBEsol": "P4_2mc, with a polar distortion", "LDA": "P4_2mc, with a polar distortion"}, "a_b_c_A": {"r²SCAN+rVV10": [3.818, 3.818, 4.192], "PBEsol": [3.811, 3.811, 4.204], "LDA": [3.776, 3.776, 4.104]}, "angles_deg": {"r²SCAN+rVV10": [90.0, 90.0, 90.0], "PBEsol": [90.0, 90.0, 90.0], "LDA": [90.0, 90.0, 90.0]}, "volume_per_formula_unit_A3": {"r²SCAN+rVV10": 61.12, "PBEsol": 61.04, "LDA": 58.52}, "mean_polar_shift_of_Ti_along_a_b_c_A": {"r²SCAN+rVV10": [0.0, 0.0, 0.254], "PBEsol": [0.0, 0.0, 0.271], "LDA": [0.0, 0.0, 0.225]}, "polarisation_of_the_ions'_shifts_by_formal_charges_uC_per_cm2": {"r²SCAN+rVV10": 37.9, "PBEsol": 41.5, "LDA": 35.2}, "mean_angle_at_the_anions_that_join_octahedra_deg": {"r²SCAN+rVV10": 168.6, "PBEsol": 167.6, "LDA": 169.2}, "as_a_film": {"normal_along_a_b_c": [0.0, 0.0, 1.0], "electrode's_a_A": {"r²SCAN+rVV10": [3.818], "PBEsol": [3.811], "LDA": [3.776]}, "strain_of_a_that_sets_the_plane_percent": {"r²SCAN+rVV10": [-3.34], "PBEsol": [-3.31], "LDA": [-3.2]}, "mean_stress_in_the_plane_GPa": {"r²SCAN+rVV10": -8.4, "PBEsol": -7.3, "LDA": -9.9}, "energy_over_the_stress-free_cell_meV_per_formula_unit": {"r²SCAN+rVV10": 103.5, "PBEsol": 92.5, "LDA": 117.8}}, "what_explains_them_in_r²SCAN+rVV10": {"by_element": {"Sr": {"mean_bond_A": 2.691, "shortest_bond_A": 2.58, "coordination": 10.2, "largest_shift_A": 0.3, "mean_PBEsol_born_charge_along_a_b_c_e": [2.58, 2.58, 2.67]}, "Ba": {"mean_bond_A": 2.802, "shortest_bond_A": 2.719, "coordination": 11.7, "largest_shift_A": 0.17, "mean_PBEsol_born_charge_along_a_b_c_e": [2.7, 2.7, 2.97]}, "Ti": {"mean_bond_A": 1.902, "shortest_bond_A": 1.817, "coordination": 5.0, "largest_shift_A": 0.26, "mean_PBEsol_born_charge_along_a_b_c_e": [6.9, 6.9, 4.74]}, "O": {"largest_shift_A": 0.11, "mean_PBEsol_born_charge_along_a_b_c_e": [-3.18, -3.18, -2.52]}}, "framework's_bonds": {"ideal": 48, "lost": 0, "new": 0}, "valence_edge": {"over_the_mean_potential_at_the_oxygen_cores_eV": 122.45, "elements'_shares": {"O": 0.99}}, "conduction_edge": {"over_the_mean_potential_at_the_oxygen_cores_eV": 124.81, "elements'_shares": {"Ti": 0.96}}}, "changes": {"from": "perovskite SrTiO₃ with 4 Ba for Sr in 8 formula units, with its cations in a quasi-random order, as a (001) film at 0% biaxial strain", "1000 over the static permittivity normal to the film": {"r²SCAN+rVV10": 38.3, "PBEsol": 38.4, "LDA": 35.9, "methods_agree_on_the_sign": "yes"}, "1000 over the mean static permittivity": {"r²SCAN+rVV10": 14.5, "PBEsol": 14.5, "LDA": 19.5, "methods_agree_on_the_sign": "yes"}, "the permittivity between fields of ±1 MV/cm normal to the film": {"r²SCAN+rVV10": -252.2, "PBEsol": -261.0, "LDA": -230.8, "methods_agree_on_the_sign": "yes"}, "the gap, in eV": {"r²SCAN+rVV10": -0.15, "PBEsol": -0.17, "LDA": -0.02, "HSE06": -0.11, "dielectric-dependent hybrid": -0.03, "methods_agree_on_the_sign": "too close to tell"}}, "r²SCAN+rVV10_structure": {"cell_A": [[7.637, 0.0, 0.0], [0.0, 7.637, 0.0], [0.0, 0.0, 8.385]], "fractional_positions": {"Sr": "0.0000 0.0000 0.0183; 0.0000 0.0000 0.5183; 0.0000 0.5000 0.5249; 0.5000 0.0000 0.0249", "Ba": "0.0000 0.5000 0.0060; 0.5000 0.0000 0.5060; 0.5000 0.5000 0.0089; 0.5000 0.5000 0.5089", "Ti": "0.2458 0.2494 0.2691; 0.2494 0.2458 0.7691; 0.2458 0.7506 0.2691; 0.2494 0.7542 0.7691; 0.7542 0.2494 0.2691; 0.7506 0.2458 0.7691; 0.7542 0.7506 0.2691; 0.7506 0.7542 0.7691", "O": "0.2524 0.2356 0.9855; 0.0000 0.2430 0.2320; 0.2511 0.0000 0.2430; 0.2356 0.2524 0.4855; 0.0000 0.2511 0.7430; 0.2430 0.0000 0.7320; 0.2524 0.7644 0.9855; 0.0000 0.7570 0.2320; 0.2461 0.5000 0.2404; 0.2356 0.7476 0.4855; 0.0000 0.7489 0.7430; 0.2491 0.5000 0.7463; 0.7476 0.2356 0.9855; 0.5000 0.2491 0.2463; 0.7489 0.0000 0.2430; 0.7644 0.2524 0.4855; 0.5000 0.2461 0.7404; 0.7570 0.0000 0.7320; 0.7476 0.7644 0.9855; 0.5000 0.7509 0.2463; 0.7539 0.5000 0.2404; 0.7644 0.7476 0.4855; 0.5000 0.7539 0.7404; 0.7509 0.5000 0.7463"}}, "notes_on_the_results": {"doubts": ["The dopants have one of several orientations to the film, the same at every strain. In the stress-free cell, PBEsol's permittivity is 93.8 normal to this plane, and 93.8 to 127 over the planes that are equivalent without dopants or distortions.", "In r²SCAN+rVV10, PBEsol and the LDA the cell is polar, so its permittivity may be a frozen ferroelectric's, and far from that at room temperature."]}, "run_times": ["a search with the learned potential PET-MAD, 3 runs (20 to 40 atoms): 65 to 214 s each on 16 vCPUs (AMD EPYC).", "PBEsol relaxation in VASP, 5 runs (40 atoms): 302 to 583 s each on 32 vCPUs (AMD EPYC, Intel Xeon).", "PBEsol forces on displaced atoms in VASP, 10 runs (40 atoms): 1,120 to 3,029 s each on 32 vCPUs (AMD EPYC, Intel Xeon).", "PBEsol relaxation in VASP (20 atoms): 688 s on 16 vCPUs (AMD EPYC).", "r²SCAN+rVV10 relaxation in VASP, 2 runs (40 atoms): 1,002 to 1,795 s each on 32 vCPUs (AMD EPYC).", "PBEsol permittivity and Born charges by perturbation theory in VASP, 3 runs (40 atoms): 2,396 to 9,517 s each on 32 vCPUs (AMD EPYC, Intel Xeon).", "r²SCAN+rVV10 forces on displaced atoms in VASP, 8 runs (40 atoms): 866 to 2,103 s each on 32 vCPUs (AMD EPYC, Intel Xeon).", "r²SCAN+rVV10 relaxation in VASP (20 atoms): 1,562 s on 16 vCPUs (Intel Xeon).", "r²SCAN+rVV10 relaxation under constant forces in VASP, 2 runs (40 atoms): 1,199 to 1,591 s each on 32 vCPUs (AMD EPYC, Intel Xeon).", "r²SCAN+rVV10 levels on a fine mesh in VASP (40 atoms): 1,074 s on 32 vCPUs (AMD EPYC).", "PBEsol relaxation under constant forces in VASP, 2 runs (40 atoms): 398 to 427 s each on 32 vCPUs (AMD EPYC, Intel Xeon).", "PBEsol levels on a fine mesh in VASP, 3 runs (40 atoms): 705 to 915 s each on 32 vCPUs (AMD EPYC).", "LDA relaxation in VASP, 2 runs (40 atoms): 730 to 1,263 s each on 32 vCPUs (AMD EPYC).", "LDA forces on displaced atoms in VASP, 2 runs (40 atoms): 1,418 to 1,559 s each on 32 vCPUs (AMD EPYC).", "LDA relaxation in VASP (20 atoms): 1,064 s on 16 vCPUs (AMD EPYC).", "LDA permittivity and Born charges by perturbation theory in VASP (40 atoms): 2,076 s on 32 vCPUs (AMD EPYC).", "LDA relaxation under constant forces in VASP, 2 runs (40 atoms): 435 to 600 s each on 32 vCPUs (AMD EPYC).", "LDA levels on a fine mesh in VASP (40 atoms): 654 s on 32 vCPUs (AMD EPYC).", "HSE06 single point in VASP, 2 runs (40 atoms): 1,075 to 1,216 s each on 32 vCPUs (AMD EPYC, Intel Xeon).", "dielectric-dependent hybrid single point in VASP (40 atoms): 1,273 s on 32 vCPUs (AMD EPYC)."]}